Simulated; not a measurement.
{"reaction": "Hf(NHMe)(NMe2)3 → Hf(NMe2)3 + NHMe", "what": "Loss of NHMe from tris(dimethylamido)(methylamido)hafnium as a radical, in the gas", "ligands": {"NHMe": "methylamido", "NMe2": "dimethylamido"}, "about": "Each species is calculated as one uncharged molecule in vacuum, in its lowest form found, whatever its form in a real solid, liquid or vapour. Molecules are chosen to fill series, and some have never been made.", "series": ["Loss of NHMe from M(NHMe)(NMe2)3 as a radical, in the gas", "Loss of X from Hf(NMe2)3X as a radical, in the gas", "Loss of NHMe from Hf(NHMe)Z3 as a radical, in the gas"], "method": {"program": "The DFT code, in Gaussian basis sets, with all electrons and scalar relativity (X2C).", "structures": "Shapes, conformers and spins were searched with the learned potential OrbMol-v2. The lowest few of each spin were then relaxed in PBE0-D3(BJ), which also gave the harmonic vibrations. That used x2c-TZVPPall on C and H, and the energies' basis on other atoms.", "energies": "Single points on those structures, each with a search for lower electronic states, in x2c-TZVPPall (quadruple zeta from K on) with added diffuse functions, and with no counterpoise correction. Open shells are unrestricted, and so is a singlet where that lowers it. Each species has the spin that is lowest in ωB97M-V, which is the main method. ωB97M(2) is a double hybrid. Its second-order term can fail badly for a partly filled d shell, above all in the first row.", "CCSD(T)": "On restricted Hartree–Fock orbitals, in x2c-TZVPPall, plus MP2's change on going to x2c-QZVPPall with added diffuse functions. Hf to Hg instead have cc-pwCVTZ-PP and cc-pwCVQZ-PP, with core potentials. The valence is correlated, with any shells just under it, and the rest is frozen. It isn't extrapolated to a complete basis.", "thermal_terms": "An ideal gas at 1 bar, of rigid rotors with PBE0-D3(BJ)'s unscaled harmonic vibrations. The entropy of modes under about 100 cm⁻¹ is damped by Grimme's formula. Only one conformer counts, so entropies and free energies of floppy molecules are rough. All the methods share these terms, and the spin–orbit shift.", "charges_and_bond_orders": "Intrinsic charges and spin populations come from the DFT code's own form of intrinsic atomic orbitals, and bond orders are Wiberg–Mayer indices in similar orbitals.", "spin_orbit_coupling": "Its shift is that of self-consistent two-component PBE0, in a triple-zeta basis with spin–orbit core potentials on heavy atoms. A light degenerate radical has its first-order lowering instead, and a free F, Cl or Br atom has its hydride's shift plus that lowering (an atom's from the DFT code's built-in PBE atom)."}, "check_against_measurements": "This reaction counts as unchecked, as the check had too few cases like it. On 30 measured transition metals' bond enthalpies (nearly all to F, Cl or methyl, and none of them to Zr or Hf), ωB97M-V is off by a mean of 18 kJ/mol (4.8%), and passes the marks that were set beforehand.", "check_of_the_search": "Of 139 random reactions that were searched again, with 2.5 times the effort and other random starts, 0 of 263 species and 2 of 32 saddles came out over 4 kJ/mol lower. The largest fall in a barrier was 41 kJ/mol (13%). The reaction enthalpies moved by a mean of 0.1 kJ/mol (0.04%). That leaves out 1 whose repeat hadn't ended.", "products_less_reactants": {"enthalpy_at_298_K_kJ_per_mol": {"ωB97M-V": 415.4, "PBE0-D3(BJ)": 395.1, "r²SCAN-D4": 385.2, "ωB97M(2)": 416.5, "CCSD(T)": 414.0}, "agreement": "The 5 values agree on its sign. They span 31 kJ/mol, or 8% of ωB97M-V's.", "its_parts_kJ_per_mol": {"ωB97M-V electronic energy": 425.2, "spin–orbit shift": 0.2, "PBE0-D3(BJ) zero-point energy": -10.9, "heating to 298 K": 1.0}, "PBE0-D3(BJ)_entropy_at_298_K_J_per_mol_K": 165, "ωB97M-V_Gibbs_energy_at_1_bar_kJ_per_mol": {"298 K": 366, "500 K": 331, "700 K": 296}, "D3(BJ)_dispersion's_part_of_PBE0's_value_kJ_per_mol": 14.9}, "the_broken_bond_in_PBE0-D3(BJ)": {"ligand": "NHMe", "distances_Å": {"Hf–N": 2.036}, "bond_order": 1.0, "relaxed_force_constant_N_per_m": 299, "ligand's_intrinsic_charge_e": -0.35, "ligand's_Bader_charge_e": -0.61, "electronic_energy_to_part_the_unrelaxed_fragments_kJ_per_mol": 428, "their_relaxation_afterwards_kJ_per_mol": {"the rest": -21, "the ligand": -3}}, "ceilings_on_the_rate": {"method": "A rough ceiling, as no path was searched: the equilibrium constant, times the rate at which the two products would rejoin if every collision of hard spheres 5 Å across did so, and at most kT/h. A barrier to rejoining, a change of spin or the need to line up makes the real rate lower, perhaps by powers of ten. It's the forward rate alone, in the high-pressure limit, so a small molecule at a reactor's pressure can be far slower, and a surface far faster. The rates aren't checked against measurements, and an error of 10 kJ/mol changes one 8-fold at 300 °C. The methods share their entropies, whose error can be tenfold too, and isn't in the spread.", "200 °C": {"log10_of_the_rate_per_s": {"ωB97M-V": -27.2, "PBE0-D3(BJ)": -24.9, "r²SCAN-D4": -23.9, "ωB97M(2)": -27.3, "CCSD(T)": -27.0}, "spread_across_methods_in_powers_of_ten": 3.5, "in_ωB97M-V": {"set_by": "the products' parting", "ΔH_kJ_per_mol": 414, "log10_of_the_prefactor_of_exp(−ΔH/RT)_per_s": 18.5}}, "300 °C": {"log10_of_the_rate_per_s": {"ωB97M-V": -19.2, "PBE0-D3(BJ)": -17.3, "r²SCAN-D4": -16.4, "ωB97M(2)": -19.3, "CCSD(T)": -19.0}, "spread_across_methods_in_powers_of_ten": 2.8, "in_ωB97M-V": {"set_by": "the products' parting", "ΔH_kJ_per_mol": 412, "log10_of_the_prefactor_of_exp(−ΔH/RT)_per_s": 18.4}}, "400 °C": {"log10_of_the_rate_per_s": {"ωB97M-V": -13.6, "PBE0-D3(BJ)": -12.0, "r²SCAN-D4": -11.2, "ωB97M(2)": -13.6, "CCSD(T)": -13.4}, "spread_across_methods_in_powers_of_ten": 2.4, "in_ωB97M-V": {"set_by": "the products' parting", "ΔH_kJ_per_mol": 411, "log10_of_the_prefactor_of_exp(−ΔH/RT)_per_s": 18.3}}}, "species": [{"species": "Hf(NHMe)(NMe2)3", "name": "tris(dimethylamido)(methylamido)hafnium", "formula": "C7H22HfN4", "spin": "singlet", "starts_relaxed": {"by the learned potential": 32, "by DFT, until clearly higher": 2}, "in_PBE0-D3(BJ)": {"bonds_to_the_centre": [{"ligand": "NHMe", "count": 1, "distances_Å": {"Hf–N": 2.036}, "bond_order": 1.0, "relaxed_force_constant_N_per_m": 299, "ligand's_intrinsic_charge_e": -0.35}, {"ligand": "NMe2", "count": 2, "distances_Å": {"Hf–N": 2.042}, "bond_order": 0.92, "relaxed_force_constant_N_per_m": 288, "ligand's_intrinsic_charge_e": -0.36}, {"ligand": "NMe2", "count": 1, "distances_Å": {"Hf–N": 2.031}, "bond_order": 0.97, "relaxed_force_constant_N_per_m": 297, "ligand's_intrinsic_charge_e": -0.33}], "angles_degrees": {"N–Hf–N": [108, 109, 110, 111]}, "centre's_charge_e": {"intrinsic": 1.38, "Bader": 2.45}, "dipole_moment_D": 0.37, "highest_filled_level_eV": -5.71, "orbital_gap_eV": 5.41, "zero_point_energy_kJ_per_mol": 779.0, "entropy_at_298_K_J_per_mol_K": 613, "strongest_harmonic_infrared_bands_[cm⁻¹,km/mol]": [[988, 358], [1214, 141], [1291, 156], [2962, 640], [2994, 429]], "atoms_Å": "Hf 0.000 0.000 0.000; C 2.087 -2.360 -0.260; N 1.788 -0.975 0.034; H 1.183 -2.876 -0.595; H 2.458 -2.910 0.614; H 2.831 -2.470 -1.059; H 2.614 -0.489 0.358; C -2.299 -1.450 1.579; N -1.522 -1.308 0.376; C -1.937 -2.237 -0.646; H -3.371 -1.281 1.396; H -1.981 -0.730 2.337; H -2.202 -2.456 2.014; H -1.800 -3.283 -0.332; H -2.998 -2.112 -0.908; H -1.359 -2.093 -1.565; C 0.324 1.129 2.736; N 0.034 1.498 1.372; C -0.202 2.910 1.223; H 1.214 1.648 3.121; H -0.510 1.361 3.415; H 0.521 0.053 2.820; H -0.419 3.155 0.181; H 0.671 3.503 1.530; H -1.053 3.249 1.833; C 0.625 0.885 -2.970; N -0.281 0.780 -1.857; C -1.595 1.284 -2.175; H 0.255 0.334 -3.849; H 0.766 1.929 -3.285; H 1.602 0.477 -2.708; H -1.574 2.352 -2.439; H -2.047 0.748 -3.023; H -2.276 1.172 -1.324"}}, {"species": "Hf(NMe2)3", "name": "tris(dimethylamido)hafnium", "formula": "C6H18HfN3", "spin": "doublet", "⟨S²⟩_in_ωB97M-V": 0.752, "starts_relaxed": {"by the learned potential": 32, "by DFT, until clearly higher": 1}, "in_PBE0-D3(BJ)": {"bonds_to_the_centre": [{"ligand": "NMe2", "count": 3, "distances_Å": {"Hf–N": 2.024}, "bond_order": 1.01, "relaxed_force_constant_N_per_m": 302, "ligand's_intrinsic_charge_e": -0.33}], "angles_degrees": {"N–Hf–N": [120]}, "centre's_charge_e": {"intrinsic": 0.98, "Bader": 1.86}, "centre's_intrinsic_spin_population": 1.04, "dipole_moment_D": 0.32, "highest_filled_level_eV": -4.0, "orbital_gap_eV": 3.04, "zero_point_energy_kJ_per_mol": 639.5, "entropy_at_298_K_J_per_mol_K": 534, "strongest_harmonic_infrared_bands_[cm⁻¹,km/mol]": [[984, 354], [1293, 151], [2971, 678], [3010, 225], [3069, 131]], "atoms_Å": "Hf 0.000 0.000 0.000; C 2.575 1.302 -0.858; N 1.780 0.101 -0.957; C 2.414 -0.897 -1.779; H 2.723 1.781 -1.837; H 3.569 1.097 -0.437; H 2.100 2.036 -0.198; H 3.382 -1.215 -1.366; H 2.600 -0.523 -2.796; H 1.783 -1.784 -1.875; C -2.120 1.656 1.350; N -0.992 1.705 0.450; C -0.739 3.041 -0.024; H -1.969 2.306 2.224; H -3.052 1.972 0.860; H -2.275 0.643 1.735; H 0.094 3.054 -0.732; H -1.612 3.456 -0.546; H -0.493 3.728 0.798; C -0.179 -3.003 0.102; N -0.945 -1.782 0.170; C -2.350 -2.036 0.350; H 0.892 -2.793 0.006; H -0.301 -3.609 1.011; H -0.474 -3.627 -0.754; H -2.553 -2.567 1.292; H -2.920 -1.104 0.363; H -2.756 -2.652 -0.465"}}, {"species": "NHMe", "name": "methylaminyl radical", "formula": "CH4N", "smiles": "C[NH]", "spin": "doublet", "⟨S²⟩_in_ωB97M-V": 0.754}], "run_times": ["search over shapes, conformers and spins, with the learned potential OrbMol-v2, 3 runs (6 to 34 atoms): 15 to 491 s each on 4 vCPUs (AMD EPYC).", "PBE0-D3(BJ) relaxations and vibrations, in the DFT code, 2 runs (28 to 34 atoms): 367 to 935 s each on 16 vCPUs (AMD EPYC).", "single points in four functionals, with PBE0's charges and bond orders, in the DFT code, 2 runs (28 to 34 atoms): 234 to 245 s each on 16 vCPUs (AMD EPYC).", "PBE0-D3(BJ) relaxations and vibrations, in the DFT code (6 atoms): 23 s on 4 vCPUs (AMD EPYC).", "single points in four functionals, with PBE0's charges and bond orders, in the DFT code (6 atoms): 20 s on 4 vCPUs (AMD EPYC).", "PBE0 single points without and with spin–orbit coupling, in the DFT code (34 atoms): 36 s on 16 vCPUs (AMD EPYC).", "CCSD(T) in a triple-zeta basis, and MP2 in a quadruple-zeta one, in the DFT code, 2 runs (28 to 34 atoms): 73 to 174 s each on one H100.", "PBE0 single points without and with spin–orbit coupling, in the DFT code (28 atoms): 122 s on 8 vCPUs (AMD EPYC).", "PBE0 single points without and with spin–orbit coupling, in the DFT code (6 atoms): 8 s on 4 vCPUs (AMD EPYC).", "CCSD(T) in a triple-zeta basis, and MP2 in a quadruple-zeta one, in the DFT code (6 atoms): 11 s on 4 vCPUs (AMD EPYC).", "PBE0-D3(BJ) single points of the two unrelaxed fragments, in the DFT code (28 atoms): 40 s on 8 vCPUs (AMD EPYC)."]}